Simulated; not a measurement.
{"formula": "Hf6Co5Pt", "space_group": "Cmmm", "property": "relaxed structure and formation energy", "method": {"name": "r²SCAN", "program": "dft", "known_error": "On magnetic metals in our tests, it missed measured formation enthalpies by 0.08 eV per atom and volumes by 2% on average. Its competing phases and elements may have used any of our builds. Put on one zero, their energies agreed within 0.13 meV per atom in nine of ten, but about one magnetic run in fifty ended in another state."}, "notes": ["A learned potential took the relaxation's first steps, and DFT finished it. No distortion of lower symmetry was looked for, except any that an order of spins or orbitals brings, so the crystal may be unstable against one.", "The values with spin–orbit coupling rest on a further run, with no atom moved and the spins started along c. All the others leave it out.", "The hull is built from a list of measured and predicted phases of these elements, in the same method. Most of those were relaxed by a learned potential and then loosely by DFT, which in a few left the potential's cell as it was.", "In our tests the cohesive energies of 22 transition metals missed by 0.4 eV per atom on average, and a compound carries its elements' errors in proportion.", "The states at the Fermi level are averaged over about 0.1 eV.", "A label such as Hf1 counts that element's sites, in the structure's order.", "The formation energy is relative to hcp Hf, ferromagnetic fcc Co (lower in r²SCAN than its usual form) and fcc Pt.", "Our list of phases has no other structure of this formula, so none was compared.", "r²SCAN puts the magnetic metals Cr, Fe and Co too low in energy beside many of their compounds, so one that has been made can seem unstable, most of all where that element is among its competing phases. In our tests, the formation energies of CoSb, Co₂P, Zr₂Co, HfCo₂, FeGe, FeSi and Cr₃Si lay about 0.1 to 0.2 eV per atom above measured ones, but those of Pt's alloys with Cr or Fe (CrPt₃, FePt, FePt₃ and Fe₃Pt) lay about as far below.", "r²SCAN can give a metal moments that are too large, or that the real one lacks, and can choose the wrong order."], "structure": {"cell": {"a": 4.518, "b": 13.549, "c": 6.422}, "sites": [["Hf", "4k", 0, 0, 0.2411], ["Hf", "8n", 0, 0.33, 0.2465], ["Co", "2b", 0.5, 0, 0], ["Co", "4i", 0, 0.1653, 0], ["Co", "4j", 0, 0.1667, 0.5], ["Pt", "2c", 0.5, 0, 0.5]], "relaxed_in": "r²SCAN", "before_relaxation": {"source": "a calculated one from the Alexandria database", "space_group": "Cmmm", "cell": {"a": 4.487, "b": 13.458, "c": 6.45}, "sites": [["Hf", "4k", 0, 0, 0.2414], ["Hf", "8n", 0, 0.3297, 0.2472], ["Co", "2b", 0.5, 0, 0], ["Co", "4i", 0, 0.1649, 0], ["Co", "4j", 0, 0.1688, 0.5], ["Pt", "2c", 0.5, 0, 0.5]]}}, "values": {"formation_energy_eV_per_atom": -0.508, "energy_above_hull_meV_per_atom": 40, "cohesive_energy_eV_per_atom": 6.13, "band_gap_eV": 0.0, "states_at_fermi_level_per_eV_per_atom": 0.49, "unenhanced_sommerfeld_coefficient_mJ_per_K2_per_mol_of_atoms": 1.16, "density_g_per_cm3": 13.18, "volume_Å3_per_atom": 16.38, "magnetic_order": "ferromagnetic", "kind_of_order_is_decided_in_this_method": true, "net_moment_μB_per_formula_unit": 6.18, "formation_energy_with_spin_orbit_eV_per_atom": -0.517, "band_gap_with_spin_orbit_eV": 0.0, "states_at_fermi_level_with_spin_orbit_per_eV_per_atom": 0.49, "dimensions_of_bonding": 3, "is_polar": false, "nearest_neighbours_Å": {"Hf–Co": 2.72, "Hf–Pt": 2.8}, "neighbours": {"Hf1": "6 Co (2 at 2.72, 2 at 2.74 and 2 at 2.80 Å), 2 Pt at 2.80 Å and 6 Hf (1 at 3.10, 4 at 3.23 and 1 at 3.33 Å)", "Hf2": "7 Co at 2.74 to 2.79 Å, 1 Pt at 2.82 Å and 6 Hf at 3.13 to 3.26 Å", "Co1": "8 Hf (4 at 2.74 and 4 at 2.79 Å), 4 Co at 3.18 Å and 2 Pt at 3.21 Å", "Co2": "8 Hf (2 at 2.72, 2 at 2.74 and 4 at 2.76 Å) and 6 Co (2 at 3.18, 2 at 3.21 and 2 at 3.22 Å)", "Co3": "8 Hf (2 at 2.75, 4 at 2.78 and 2 at 2.80 Å), 4 Co (2 at 3.19 and 2 at 3.21 Å) and 2 Pt at 3.19 Å", "Pt": "8 Hf (4 at 2.80 and 4 at 2.82 Å) and 6 Co (4 at 3.19 and 2 at 3.21 Å)"}, "lowest_mixture_of_other_formulas": [{"formula": "HfCo", "space_group": "Pm-3m", "share_of_atoms": 0.833, "formation_energy_eV_per_atom": -0.412, "structure_is_from": "the Materials Project"}, {"formula": "HfPt", "space_group": "Cmcm", "share_of_atoms": 0.167, "formation_energy_eV_per_atom": -1.221, "structure_is_from": "the Materials Project"}], "energy_above_that_mixture_meV_per_atom": 40}, "run_times": {"relaxation_and_ground_state": ["The learned potential PET-OMat, first guess at the structure, which DFT may not use (12 atoms): 8 s on 4 vCPUs (AMD EPYC).", "r²SCAN single point, 2 runs (12 atoms): 12 s (48 k-points, spin-polarised) and 12 s (216 k-points, light settings) on 4 vCPUs (AMD EPYC).", "r²SCAN single point, 31 runs (spin-polarised): from 6 s (12 atoms, 216 k-points, light settings) to 2.8 min (24 atoms, 216 k-points) on 16 vCPUs, summing to 23 min.", "r²SCAN relaxation, 3 runs (spin-polarised): from 13 s (12 atoms, 192 k-points, 5 steps) to 98 s (24 atoms, 216 k-points, 4 steps) on 16 vCPUs (AMD EPYC), summing to 2.4 min.", "r²SCAN single point with band energies (12 atoms, 432 k-points, bands at 214 k-points, spin-polarised): 39 s on 16 vCPUs (AMD EPYC).", "r²SCAN single point with density of states (12 atoms, 135 k-points, 1,080-point k-mesh for the density of states, spin-polarised): 17 s on 16 vCPUs (AMD EPYC).", "r²SCAN+SOC single point with density of states (12 atoms, 135 k-points, 1,080-point k-mesh for the density of states): 72 s on 16 vCPUs (AMD EPYC).", "Together these used 7.3 vCPU-hours."]}}